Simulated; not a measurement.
{"formula": "ThCo2GeC", "space_group": "Cmcm", "property": "magnetic ground state among collinear orders", "method": {"name": "r²SCAN", "program": "dft", "known_error": "On metals of V to Ni other than oxides and halides in our tests, it told rightly whether a magnet has a net moment or is an antiferromagnet in 82 of 96, made strong magnets' net moments 14% too large on average, and gave moments to 13 of 22 that have no magnetic order. Its competing phases and elements may have used any of our builds. Put on one zero, their energies agreed within 0.13 meV per atom in nine of ten, but about one magnetic run in fifty ended in another state."}, "notes": ["The moments are spins alone, and a site's is that within a sphere whose radius is about 0.4 of its atom's shortest bond.", "The values with spin–orbit coupling rest on a further run, with no atom moved and the spins started along c. All the others leave it out.", "r²SCAN puts the magnetic metals Cr, Fe and Co too low in energy beside many of their compounds, so one that has been made can seem unstable, most of all where that element is among its competing phases.", "Plain r²SCAN's moments in the antiferromagnetic metals that we tested were about right where the measured ones are large, but 1 to 2 μB too high where those are about 2 μB or less. Plain r²SCAN also gives moments, small or large, to many metals that have no magnetic order."], "caution": "Some of these results are doubtful; see the notes after them.", "values": {"magnetic_order": "antiferromagnetic", "kind_of_order_is_decided_in_this_method": true, "net_moment_μB_per_formula_unit": 0.0, "site_moments_μB": {"Co": [0.84, -0.84]}, "with_spin_orbit": {"sizes_of_spin_moments_μB": {"Co": 0.82}}, "without_it_on_the_same_k_points": {"sizes_of_spin_moments_μB": {"Co": 0.83}}, "list_of_orders": [{"order": "the ground state's order (spins opposed in none of the Co–Co pairs at 2.66 Å, half at 2.88 Å and all at 3.53 Å)", "energy_meV_per_magnetic_atom": -15.1}, {"order": "spins opposed in all of the Co–Co pairs at 2.66 Å, half at 2.88 Å and all at 3.53 Å (0.7 μB on Co)", "energy_meV_per_magnetic_atom": -12.2}, {"order": "spins opposed in none of the Co–Co pairs at 2.66 Å, none at 2.88 Å and all at 3.53 Å (0.7 μB on Co)", "energy_meV_per_magnetic_atom": -12.2}, {"order": "spins opposed in all of the Co–Co pairs at 2.66 Å, none at 2.88 Å and all at 3.53 Å", "energy_meV_per_magnetic_atom": -9.8}, {"order": "parallel spins (0.1 μB on Co)", "energy_meV_per_magnetic_atom": 0}]}, "structure": {"cell": {"a": 3.904, "b": 10.958, "c": 6.843}, "sites": [["Th", "4c", 0, 0.4404, 0.25], ["Co", "8f", 0, 0.1592, 0.056], ["Ge", "4c", 0, 0.7226, 0.25], ["C", "4a", 0, 0, 0]], "relaxed_in": "r²SCAN", "starting_structure": "a calculated one from the Alexandria database"}, "ground_state": {"method": "r²SCAN", "program": "dft", "energy_above_hull_meV_per_atom": 40}, "notes_on_the_results": {"notes": ["By their coarse meshes of k-points, the list's energies can be several meV off.", "Spins are parallel out to 2.65 Å, and opposed in half of the Co–Co pairs at 2.89 Å and in all at 3.57 Å. The spins form (110) layers 1.2 to 2.5 Å apart, two up and two down.", "This is the lowest state found from 15 collinear starts. The list's distances and energies, per Co, are from rougher runs with fewer k-points, on the structure relaxed from parallel spins. With the two compared states relaxed and with the full k-points, this state lies 20 meV per Co below parallel spins. The list leaves out further states, from −1.3 up.", "In its magnetic order, a distortion strains the crystal by up to 0.2%, which is averaged out in the structure that is given."]}}